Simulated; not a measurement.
{"formula": "VMnGaC", "space_group": "P-3m1", "property": "magnetic ground state among collinear orders", "method": {"name": "r²SCAN", "program": "dft", "known_error": "On metals of V to Ni other than oxides and halides in our tests, it told rightly whether a magnet has a net moment or is an antiferromagnet in 82 of 96, made strong magnets' net moments 14% too large on average, and gave moments to 13 of 22 that have no magnetic order. Its competing phases and elements may have used any of our builds. Put on one zero, their energies agreed within 0.13 meV per atom in nine of ten, but about one magnetic run in fifty ended in another state."}, "notes": ["The moments are spins alone, and a site's is that within a sphere whose radius is about 0.4 of its atom's shortest bond.", "A label such as C2 counts that element's sites, in the structure's order.", "Moments that are too large can reverse the polarisation's sign, as they do in iron.", "In our tests r²SCAN made most magnetic metals' net moments too large, a few by over half. A weak moment can be several times too large, and even a large one may not be real."], "caution": "Some of these results are doubtful; see the notes after them.", "structure": {"cell": {"a": 2.902, "c": 12.661}, "sites": [["V", "2d", "1/3", "2/3", 0.0874], ["Mn", "2d", "1/3", "2/3", 0.4162], ["Ga", "2d", "1/3", "2/3", 0.7475], ["C", "1a", 0, 0, 0], ["C", "1b", 0, 0, 0.5]], "relaxed_in": "r²SCAN", "starting_structure": "a calculated one, made by putting other elements into a structure from the Materials Project or the Crystallography Open Database and relaxing it with the learned potential PET-OMat"}, "values": {"magnetic_order": "ferromagnetic", "kind_of_order_is_decided_in_this_method": false, "net_moment_μB_per_formula_unit": 2.43, "magnetisation_T": 0.61, "site_moments_μB": {"Mn": 2.4, "Ga": -0.05, "C2": -0.28}, "spin_polarisation_at_fermi_level_percent": -36, "list_of_orders": [{"order": "parallel spins", "energy_meV_per_magnetic_atom": 0}, {"order": "spins opposed in none of the Mn–Mn pairs at 2.70 Å, none at 3.97 Å and all at 10.67 Å", "energy_meV_per_magnetic_atom": 0.7}, {"order": "spins opposed in 1/6 of the Mn–Mn pairs at 2.70 Å, half at 3.97 Å and 5/6 at 10.67 Å", "energy_meV_per_magnetic_atom": 98}, {"order": "spins opposed in all of the Mn–Mn pairs at 2.70 Å, all at 3.97 Å and none at 10.67 Å", "energy_meV_per_magnetic_atom": 109}]}, "ground_state": {"method": "r²SCAN", "program": "dft", "energy_above_hull_meV_per_atom": 37}, "notes_on_the_results": {"notes": ["By their coarse meshes of k-points, the list's energies can be several meV off.", "The polarisation is averaged over about 0.1 eV, and is negative since it favours the minority spin.", "The magnetic order is undecided, since the lowest states are too close to rank with confidence. One of them has opposed spins and no net moment, and the values are for another.", "This is the lowest state found from 17 collinear starts. The list's distances and energies, per Mn, are from rougher runs with fewer k-points, on the structure relaxed from parallel spins. With the full k-points, and relaxed only where that promised a gain, the best other state lies 2.7 meV per Mn higher. The list leaves out further states, from +113 up."]}}